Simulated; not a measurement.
{"formula": "ScPd2Zn2", "space_group": "C2/m", "property": "orbital make-up of the electronic states", "method": {"name": "r²SCAN, with Löwdin's projections of the states", "program": "our DFT code", "known_error": "In our tests on 61 crystals, our DFT code and VASP agreed within 0.05 eV on a centre and 1 point on a share nine times in ten, but another choice of orbitals often changes a share by 10 to 60% of itself, and typically moves a centre by 0.1 eV, or by 0.3 for an early metal's d and 0.7 for a metal's p."}, "notes": ["Our DFT code projects the states on free atoms' orbitals, made orthogonal by Löwdin's method, and our own script averages over energy, so counts and shares are approximate.", "A shell's centre is the mean energy of the middle 80% of its filled states, over all its element's atoms, and its marks are the means around their 10% and 90% points. Its count includes its share of the bonds, so a formally empty shell has one too.", "In our tests against measurement (in arXiv:1505.05245 and arXiv:2007.11150), r²SCAN put the d states of Zn and Cd 1.6 to 3.2 eV too high.", "Energies are from the Fermi level, and states are counted down to −12 eV, or −17 for Sc 3d and Zn 3d. A shell may have gaps between its marks, so its centre is a mean and needn't be a level. Weight in a distant band can pull a mark far out, and the centre too.", "Densities of states are of both spins, and are converged to about 5%, except beside narrow peaks and in dips. Those at the Fermi level are averaged over about 0.1 eV, so beside a steep edge they take in its tail.", "The d shell of Sc is wide enough to take in part of the neighbours' states, so its weight in the filled states and at the Fermi level can be too high."], "caution": "Some of these results are doubtful; see the notes after them.", "structure": {"cell": {"a": 7.696, "b": 4.505, "c": 4.912, "beta": 111.54}, "sites": [["Sc", "2a", 0, 0, 0], ["Pd", "4i", 0.3807, 0, 0.204], ["Zn", "4i", 0.2483, 0, 0.6372]], "relaxed_in": "r²SCAN", "starting_structure": "a calculated one from the Alexandria database"}, "values": {"filled_shells": {"Sc 3d": {"electrons_per_atom": 1.9, "centre_eV": -2.58, "lower_mark_eV": -5.7, "upper_mark_eV": -0.3}, "Pd 4d": {"electrons_per_atom": 9.4, "centre_eV": -3.5, "lower_mark_eV": -5.0, "upper_mark_eV": -2.2}, "Zn 3d": {"electrons_per_atom": 10.0, "centre_eV": -7.46, "lower_mark_eV": -7.8, "upper_mark_eV": -7.0}}, "states_at_the_fermi_level_per_eV_per_atom": 0.37, "mean_states_per_eV_per_atom_in_ranges_from_the_fermi_level": {"−1.5 to 0 eV": 0.36, "−0.3 to 0 eV": 0.35, "0 to 0.3 eV": 0.42, "0 to 1.5 eV": 0.5}, "shares_at_the_fermi_level_percent": {"Sc 3d": 35, "Pd 4d": 15, "Zn 3d": 1, "the rest": 49}, "states_at_the_fermi_level_per_eV_per_atom_of_its_element": {"Sc 3d": 0.65, "Pd 4d": 0.14, "Zn 3d": 0.005}}, "ground_state": {"method": "r²SCAN", "program": "our DFT code", "energy_above_hull_meV_per_atom": 34, "magnetic_order": "none"}, "notes_on_the_results": {"notes": ["Within 1.5 eV of the Fermi level the density of states, per eV and atom and averaged over about 0.1 eV, is highest (0.78) at the upper end of that range. Within 1.5 eV of the Fermi level it is lowest (0.34) at −0.90 eV.", "The rest of the states lies in shells that aren't named, such as most elements' outer s, or in no orbital, as between the atoms. At the Fermi level it is so large that the named shells are a poor description. Most metals' empty p shells aren't projected on, so their neighbours' counts and shares take in part of that weight."]}, "run_times": {"this_property": ["Our DFT code, r²SCAN single point with density of states (5 atoms, 648 k-points, 4,335-point k-mesh for the density of states): 20 s on 16 vCPUs (AMD EPYC)."]}}